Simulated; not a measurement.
{"formula": "Sr2Au3In4Sn", "space_group": "P-4m2", "property": "Mössbauer parameters", "of": {"nucleus": "197Au"}, "method": {"name": "r²SCAN", "program": "dft", "known_error": "Those of linear gold(I) were 11 to 38% too small, and those of square-planar gold(III) up to 1.9 mm/s off, most of all where the measured one is near zero."}, "notes": ["Spin–orbit coupling is left out, which can move the gradients at and beside Au, In and Sn. In our tests it moved some heavy elements' by next to nothing, and Bi's in Bi₂Se₃ by over half.", "The line was fitted to shifts from −1.47 to +2.45 mm/s, so one outside that range may be further off."], "caution": "Some of these results are doubtful; see the notes after them.", "values": {"sites": {"Au1": {"isomer_shift_mm_per_s": null, "quadrupole_splitting_mm_per_s": -0.99, "Vzz_1e21_V_per_m2": -9.34, "asymmetry": 0, "Vzz_axis": "along c"}, "Au2": {"isomer_shift_mm_per_s": null, "quadrupole_splitting_mm_per_s": -0.62, "Vzz_1e21_V_per_m2": -5.62, "asymmetry": 0.55, "Vzz_axis": "along c (towards a neighbouring In)"}}}, "structure": {"cell": {"a": 4.641, "c": 11.938}, "sites": [["Sr", "2g", 0, 0.5, 0.2553], ["Au", "1a", 0, 0, 0], ["Au", "2g", 0, 0.5, 0.6322], ["In", "1c", 0.5, 0.5, 0.5], ["In", "1d", 0, 0, 0.5], ["In", "2g", 0, 0.5, 0.8573], ["Sn", "1b", 0.5, 0.5, 0]], "relaxed_in": "r²SCAN", "starting_structure": "a calculated one from the Alexandria database"}, "ground_state": {"method": "r²SCAN", "program": "dft", "energy_above_hull_meV_per_atom": 36, "magnetic_order": "none"}, "notes_on_the_results": {"notes": ["The parameters are for atoms at rest. Velocities are for the γ ray of 77.3 keV. The splitting has the sign of eQVzz, for the ground level's tabulated quadrupole moment Q of +547 mb (Stone, IAEA, INDC(NDS)-0833, 2021). A site's number counts its element's sites in the structure's order.", "At Au1 the isomer shift comes out as +2.71 mm/s.", "At Au1, a coarser mesh of k-points changes the quadrupole splitting by 0.08 mm/s.", "At Au2 the isomer shift comes out as +3.85 mm/s.", "By Löwdin's projections in the DFT code, Au1's d orbitals hold 9.68 electrons, and dxy + dx²−y² − (dxz + dyz)/2 − dz² is +0.02, with z along the axis of Vzz; Au2's d orbitals hold 9.63 electrons, and dxy + dx²−y² − (dxz + dyz)/2 − dz² is 0.00, with z along the axis of Vzz. These counts move charge from anions to cations, so they compare only between sites with like neighbours, and to about 0.03 electron. A positive imbalance makes Vzz more positive, but uneven p orbitals, which aren't counted, often outweigh it.", "The isomer shift is against a source in Pt, from the density at the nucleus by a straight line that is fitted to the measured shifts of 12 sites. It misses those by nearly a fifth of their range, so the shift isn't given as a value."]}, "run_times": {"this_property": ["r²SCAN single point with electric field gradients (10 atoms, 1,568 k-points): 2.4 min on 4 vCPUs (Intel Xeon).", "r²SCAN single point with electric field gradients on a coarser k-mesh as a check (10 atoms, 726 k-points): 39 s on 4 vCPUs (Intel Xeon).", "r²SCAN single point (10 atoms, 384 k-points): 46 s on 4 vCPUs (AMD EPYC).", "Together these used 15 vCPU-minutes."]}}